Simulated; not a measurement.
{"formula": "FeVCl6", "space_group": "C2/c", "property": "refractive index and optical absorption", "method": {"name": "r²SCAN+U+rVV10 by independent particles, moved to HSE06's gap, without excitons, local fields, phonons or spin–orbit coupling", "program": "dft", "known_error": "We have no test on magnets, and in our tests on 54 other crystals with direct gaps over 1.2 eV, it missed the refractive index measured below the gap by 3% on average."}, "notes": ["In a magnet one shift for all transitions is crude, and those within an ion's own shell, which colour many such crystals, are missing. Local fields would lower the index and the absorption most for light polarised perpendicular to its layers. In our tests on four layered semiconductors, that index less the one within the layers was 0.2 to 0.6 too high, so a large birefringence may be half the real one, and a small one many times too small or of the wrong sign.", "HSE06 can hold up moments and open a false gap in a compound that is really a metal, as many with one d electron or a mixed valence are.", "The onsets share the error of HSE06's gap. In our tests on 44 magnetic insulators of 3d metals, HSE06 missed the measured gap, mostly an edge of absorption, by 0.7 eV on average, and was usually too wide.", "Coordinates of k are in the reciprocal axes of the conventional cell.", "The remaining notes are on the crystal's structure and ground state.", "The crystal's structure is within 0.1 Å of space group P-31c.", "In our tests on five chlorides and bromides, the gap in r²SCAN with a U was up to 1.5 eV too narrow.", "r²SCAN+U+rVV10 can choose the wrong magnetic order, or give one to a crystal that really has none.", "With a U, an order of the d orbitals can distort a crystal far more than it really does."], "values": {"refractive_index_at_long_wavelengths": 2.02, "electronic_permittivity": 4.07, "refractive_index_at_589_nm": 2.14, "refractive_index_at_589_nm_by_polarisation": {"at 4° from c": 2.04, "nearly perpendicular to the bc plane": 2.18, "along b": 2.19}, "birefringence_at_long_wavelengths": 0.096, "birefringence_at_589_nm": 0.146, "abbe_number": null, "onset_of_direct_absorption_at_1_per_μm_eV": 2.51, "onset_above_band_gap_eV": 0.07, "onset_of_direct_absorption_at_10_per_μm_eV": 2.84, "direct_absorption_at_589_nm_per_μm": 0, "efficiency_of_an_ideal_solar_cell_0.5_μm_thick_by_direct_absorption_percent": 10.5}, "structure": {"cell": {"a": 6.077, "b": 10.506, "c": 11.591, "beta": 90.44}, "sites": [["Fe", "4e", 0, 0.0012, 0.25], ["V", "4e", 0, 0.3351, 0.25], ["Cl", "8f", 0.1413, 0.1677, 0.3689], ["Cl", "8f", 0.1772, 0.4889, 0.3675], ["Cl", "8f", 0.1782, 0.1561, 0.8669]], "relaxed_in": "r²SCAN+U+rVV10 (U = 2.5 eV on Fe and 1 eV on V)", "starting_structure": "a calculated one, made by putting other elements into a structure from the Materials Project or the Crystallography Open Database and relaxing it with the learned potential PET-OMat"}, "ground_state": {"method": "r²SCAN+U+rVV10", "program": "dft", "energy_above_hull_meV_per_atom": 0, "magnetic_order": "antiferromagnetic"}, "notes_on_the_results": {"notes": ["Every transition is moved up by 1.10 eV, which makes the least direct gap 2.48 eV, as in HSE06. The band gap in HSE06 is 2.44 eV, and without phonons nothing is absorbed between the two.", "The transition across r²SCAN+U+rVV10's least direct gap, at the zone-boundary point k = (0, 1, 0), is forbidden or nearly so: its Kane energy 2|p|²/m is under 0.01 eV. No transition at that point up to 3.0 eV higher has a mean Kane energy of 1 eV.", "Some polarisation reaches 1 per μm at 2.48 eV, and at 2.81 eV all of them do, a spread of 0.32 eV. The first polarisation lies at 22° from a and the last nearly perpendicular to the ab plane, 74° apart. In between, the strongest absorption falls back to 0.90 per μm, at 2.73 eV.", "Up to 9 eV, the mean ε₂, smoothed by 0.1 eV, has 5 peaks, of which the lowest in energy and the most prominent are 1.1 at 2.9 eV, 3.6 at 4.3 eV, 2.9 at 5.7 eV and 4.0 at 6.6 eV.", "The mean index rises by 0.1773 from 656 to 486 nm, for an Abbe number of 6.4, which doesn't count, since the crystal absorbs at or near those wavelengths.", "Sunlight (AM1.5G) offers 7.0 mA/cm² above the band gap of 2.44 eV, of which a film 500 nm thick on a mirror, with no reflection at its front, absorbs 5.4. With only the radiative loss of a perfect absorber with that gap, a film's efficiency would be 10.5%.", "The remaining notes are on the crystal's structure and ground state.", "The crystal's relaxation began in space group P-31c with 16 atoms in the primitive cell, and didn't keep that symmetry."]}, "run_times": {"this_property": ["HSE06 single point with band energies (16 atoms, 24 k-points, bands at 5 k-points, spin-polarised): 1.9 min on 16 vCPUs (Intel Xeon).", "r²SCAN+U+rVV10 single point with independent-particle optics (16 atoms, 108 k-points, 160 bands, k·p interpolation between the k-points, spin-polarised): 66 s on 16 vCPUs (AMD EPYC).", "r²SCAN+U+rVV10 single point with independent-particle optics (16 atoms, 108 k-points, 1 k-point for the optics, 44 empty bands, spin-polarised): 51 s on 16 vCPUs (AMD EPYC).", "Together these used 62 vCPU-minutes."]}}